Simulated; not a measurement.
{"formula": "CaBiVO5", "space_group": "Pbca", "property": "surface energy and band edges", "of": {"face": "(0 1 0)", "termination": "Bi, with O at 0.60 Å beneath it as cut"}, "method": {"name": "r²SCAN on a slab, with HSE06 for the band edges that are marked so", "program": "dft", "known_error": "In our tests on ten faces, ionisation energies were on average 0.4 eV off in HSE06 and 0.8 in r²SCAN, and up to 1.1 and 1.7 too low (MgO), and seven faces' affinities 0.3 and 0.4 eV off on average, and up to 0.9 and 1.2; the surface energy is untested."}, "notes": ["The cut breaks 13.1 Bi–O (2.32 to 2.48 Å) bonds per nm², for the two new faces together.", "The slab is bare and stoichiometric. A learned potential (PET-OMat) chose its cut and starting positions, from which r²SCAN relaxed it, with its middle held. A reconstruction may have been missed.", "The remaining notes are on the crystal's structure and ground state.", "With spin–orbit coupling a gap in r²SCAN is usually too narrow, so it needn't be nearer the real one than the gap without."], "caution": "Some of these results are doubtful; see the notes after them.", "structure": {"cell": {"a": 5.442, "b": 15.605, "c": 11.184}, "sites": [["Ca", "8c", 0.0059, 0.0527, 0.1408], ["Bi", "8c", 0.044, 0.7326, 0.1526], ["V", "8c", 0.0125, 0.0979, 0.5964], ["O", "8c", 0.0544, 0.1944, 0.6737], ["O", "8c", 0.1246, 0.5237, 0.8172], ["O", "8c", 0.1707, 0.623, 0.0254], ["O", "8c", 0.2057, 0.5669, 0.5476], ["O", "8c", 0.2445, 0.1555, 0.2682]], "relaxed_in": "r²SCAN", "starting_structure": "a measured one from the Crystallography Open Database", "slab": {"atoms": 128, "thickness_A": 31.2, "surface_cell": {"a": 5.44, "b": 11.18, "gamma": 90.0}}}, "values": {"surface_energy_J_per_m2": 0.86, "ionisation_energy_eV": 5.88, "electron_affinity_eV": 2.25, "ionisation_energy_hse06_eV": 6.39, "electron_affinity_hse06_eV": 1.76, "gap_at_face_eV": 3.63, "tensile_surface_stress_averaged_over_directions_N_per_m": 0.4, "outer_atoms_move_out_from_slab_middle_A": {"Bi": -0.12}}, "ground_state": {"method": "r²SCAN", "program": "dft", "energy_above_hull_meV_per_atom": 0, "magnetic_order": "none"}, "notes_on_the_results": {"notes": ["The surface stress isn't converged with thickness: a thinner slab gives 0.0 N/m.", "The values leave out spin–orbit coupling, which takes the crystal's gap from 3.63 to 3.47 eV, and can move both band edges.", "Another cut of this face gives 1.01 J/m².", "The remaining notes are on the crystal's structure and ground state.", "Learned potentials relaxed some other structures of this formula and put them higher, and DFT didn't calculate them, so one may still be lower.", "The ground state's band edges weren't searched for again with spin–orbit coupling, so its gap with that may be too wide.", "Without spin–orbit coupling, a wide gap in r²SCAN of an oxide of Bi is typically within about 10% of the measured edge of absorption."]}, "run_times": {"this_property": ["The learned potential PET-OMat, first guess at the structure, which DFT may not use (64 atoms): 13 s on 4 vCPUs (AMD EPYC).", "The learned potential PET-OMat, screening and relaxations of candidate slabs, 4 runs: from 4.3 min (at most 128 atoms, 1 face) to 20 min (at most 128 atoms, 7 faces) on 16 vCPUs, summing to 47 min.", "r²SCAN relaxation in a fixed cell, 10 runs (cell with vacuum): from 28 s (64 atoms, 6 k-points, 7 steps) to 9.5 min (192 atoms, 3 k-points, 8 steps) on 16 vCPUs, summing to 25 min.", "r²SCAN single point, 18 runs: from 11 s (64 atoms, 3 k-points, cell with vacuum) to 4.8 min (192 atoms, 8 k-points, cell with vacuum) on 16 vCPUs, summing to 22 min.", "r²SCAN single point with band energies, 5 runs (8 k-points, cell with vacuum): from 85 s (128 atoms, bands at 18 k-points) to 11 min (192 atoms, bands at 13 k-points) on 16 vCPUs, summing to 24 min.", "r²SCAN single point with band energies, 2 runs (64 atoms, bands at 1 k-point): 29 s (6 k-points) and 37 s (8 k-points) on 4 vCPUs (Intel Xeon).", "HSE06 single point with band energies (64 atoms, 6 k-points, bands at 2 k-points): 48 s on 32 vCPUs (Intel Xeon).", "HSE06 single point, 5 runs (cell with vacuum): from 1.9 min (64 atoms, 6 k-points) to 12 min (128 atoms, 3 k-points) on 16 vCPUs, summing to 29 min.", "Together these used 40 vCPU-hours.", "These runs were for 5 cuts of its faces together."]}}